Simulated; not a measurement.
{"formula": "LaIr2Ga3", "space_group": "Cmcm", "property": "plasma frequency and Fermi velocity", "method": {"name": "r²SCAN", "program": "The DFT code and BoltzTraP2 26.3.1", "known_error": "In our tests on 28 metals, its plasma frequencies missed the measured ones by 13% in the median and were mostly too high, most of all in the magnets Fe and FeSn, at 1.7 and 2.6 times the measured."}, "notes": ["BoltzTraP2 interpolated the bands from 175 irreducible k-points. The sums over the Fermi surface are at 300 K, without spin–orbit coupling. The plasma frequency is Drude's, unscreened. All electrons are taken to have one mean free path λ, which isn't calculated. Correlations that make electrons heavier are left out."], "values": {"plasma_frequency_eV": 3.98, "rms_fermi_velocity_1e5_m_per_s": 4.98, "resistivity_times_mean_free_path_1e-16_ohm_m2": 16.9, "lowest_plasma_frequency_eV": 3.63, "highest_plasma_frequency_eV": 4.41, "resistivity_times_mean_free_path_along_best_axis_1e-16_ohm_m2": 14.8, "resistivity_times_mean_free_path_along_worst_axis_1e-16_ohm_m2": 20.7}, "structure": {"cell": {"a": 9.779, "b": 7.917, "c": 5.666}, "sites": [["La", "4c", 0, 0.1537, 0.25], ["Ir", "8e", 0.2889, 0, 0], ["Ga", "4c", 0, 0.5473, 0.25], ["Ga", "8g", 0.177, 0.7818, 0.25]], "relaxed_in": "r²SCAN", "starting_structure": "a calculated one from the Alexandria database"}, "ground_state": {"method": "r²SCAN", "program": "dft", "energy_above_hull_meV_per_atom": 30, "magnetic_order": "none"}, "notes_on_the_results": {"notes": ["The plasma frequency is 4.41 eV along b, 3.86 along c and 3.63 along a, with a root mean square of 3.98. On their own k-mesh, these sums have 0.45 states per eV and atom at the Fermi level.", "The resistivity times λ is 14.8 × 10⁻¹⁶ Ω m² along b, 16.3 along c and 20.7 along a, with a harmonic mean of 16.9."]}, "run_times": {"this_property": ["r²SCAN single point with band energies, 3 runs (12 atoms, 200 k-points): from 12 s (bands at 64 k-points) to 23 s (bands at 320 k-points) on 16 vCPUs (AMD EPYC), summing to 49 s.", "BoltzTraP2, band interpolation and Boltzmann transport, 2 runs (12 atoms, 6 bands): 5 s (64 irreducible k-points) and 5 s (175 irreducible k-points) on 4 vCPUs (AMD EPYC).", "Together these used 14 vCPU-minutes."]}}